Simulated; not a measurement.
{"formula": "SrMnO(BO3)", "space_group": "Pnma", "property": "lattice thermal conductivity", "of": {"temperature_K": 300}, "method": {"name": "the phonons' Boltzmann equation with three-phonon, four-phonon and isotope scattering but none by spins, and wave-like tunnelling between branches, on forces from r²SCAN+U", "program": "The DFT code, phono3py 4.13 and FourPhonon 1.3, with our own scripts for the force constants", "known_error": "In our test of r²SCAN near 300 K on 44 crystals that are bonded in three dimensions, it lay typically 13% above single crystals' measured values and 50% above polycrystals', and one in ten was off by a factor of 2. None of those was a metal or a magnet, or held hydrogen."}, "notes": ["The crystal is taken as perfectly ordered, and any mixing of its elements on one kind of site, as in a solid solution, would usually lower the conductivity, and greatly if their masses differ widely.", "The conductivity is a mean over directions, for the perfect lattice as it is at 0 K, whether or not that survives to this temperature.", "The force constants were fitted to the forces in 50 randomly displaced supercells, with Born charges found by perturbation theory with PBEsol+U, on the crystal as relaxed in that, with a U of 3.9 eV on Mn.", "The forces are those of the ferromagnetic state that was calculated, at 0 K. Heat that the spins carry is left out, and so is their scattering of phonons. That scattering would lower the lattice's part, above all where the spins are disordered. In our test at 300 K, MnF₂, MnO and MnTe, and NiO and Fe₂O₃ with a U, came out at 0.7 to 1.4 times their measured conductivities, but Cr₂O₃ at 3.4 times.", "The strongest bonds set the cubic forces' share, which says little of a loosely held atom.", "The carriers' medians are weighted by the heat that each mode carries, and that of the free path needn't be the product of the other two. These medians follow whichever modes still carry the heat, so more scattering can raise them.", "Branches are counted from the lowest at each wavevector.", "The phonons' mesh has 175 wavevectors, and a listed mode's share of the heat is that of all its equivalent wavevectors together. The modes nearest Γ also stand for the longer waves that the mesh misses, so their shares, and those of the lowest frequencies, depend on the mesh.", "Tunnelling between branches is in the conductivity, and is left out of the shares of the heat and of the medians.", "An element's sites are numbered in the order in which the structure lists them.", "The heat capacity and the diffusivity too are the vibrations' alone.", "Wavevectors q are in the reciprocal axes of the conventional cell.", "The remaining notes are on the crystal's structure and ground state.", "In our tests on oxides, the gap in r²SCAN with a U missed measured ones by 0.5 eV on average, and was about as often too wide as too narrow.", "r²SCAN+U can choose the wrong magnetic order, or give one to a crystal that really has none."], "caution": "The crystal's structure or ground state is in some doubt; see the notes after the results.", "values": {"conductivity_W_per_m_K": 3.3, "conductivity_by_axis_W_per_m_K": {"a": 2.8, "b": 3.8, "c": 3.1}, "isotopically_pure_conductivity_W_per_m_K": 3.4, "conductivity_in_100_nm_grains_W_per_m_K": 2.5, "conductivity_by_axis_within_one_100_nm_grain_W_per_m_K": {"a": 2.2, "b": 3.0, "c": 2.4}, "frequency_below_which_heat_is_carried_in_100_nm_grains_cm-1": {"50%": 73, "90%": 340}, "percent_of_heat_by_the_lowest_three_branches_in_100_nm_grains": 58, "lattice_thermal_diffusivity_mm2_per_s": 1.3, "isochoric_heat_capacity_MJ_per_m3_K": 2.41, "heat_carriers": {"median_free_path_nm": 24, "median_speed_km_per_s": 3.0, "median_lifetime_ps": 7.2, "percent_of_heat_capacity_that_carries_half_the_heat": 0.75}, "frequency_below_which_heat_is_carried_cm-1": {"50%": 64, "90%": 252}, "percent_of_heat_by_frequency_cm-1": {"0 to 50": 34, "50 to 100": 39, "100 to 150": 10, "150 to 200": 4, "200 to 250": 3, "250 to 300": 1, "300 to 350": 1, "350 to 400": 1, "400 to 450": 2, "450 to 500": 0, "over 500": 5}, "percent_of_heat_by_branch": {"1": 29, "2": 24, "3": 15, "4": 4, "5": 2, "6": 1, "7 to 84": 25}, "modes_that_carry_the_most_heat": [{"branch": 1, "at": "q = (1/5, 1/7, 0)", "equivalent_wavevectors": 4, "frequency_cm-1": 47, "speed_km_per_s": 3.5, "lifetime_ps": 17, "percent_of_heat": 3.9}, {"branch": 3, "at": "q = (0, 1/7, 0)", "equivalent_wavevectors": 2, "frequency_cm-1": 54, "speed_km_per_s": 6.3, "lifetime_ps": 11, "percent_of_heat": 3.6}, {"branch": 2, "at": "q = (0, 1/7, 0)", "equivalent_wavevectors": 2, "frequency_cm-1": 36, "speed_km_per_s": 4.5, "lifetime_ps": 22, "percent_of_heat": 3.6}, {"branch": 2, "at": "q = (1/5, 1/7, 1/5)", "equivalent_wavevectors": 8, "frequency_cm-1": 56, "speed_km_per_s": 3.5, "lifetime_ps": 9.5, "percent_of_heat": 3.4}, {"branch": 2, "at": "q = (1/5, 0, 1/5)", "equivalent_wavevectors": 4, "frequency_cm-1": 47, "speed_km_per_s": 3.5, "lifetime_ps": 14, "percent_of_heat": 3.0}, {"branch": 3, "at": "q = (1/5, 0, 0)", "equivalent_wavevectors": 2, "frequency_cm-1": 64, "speed_km_per_s": 5.7, "lifetime_ps": 7.7, "percent_of_heat": 3.0}, {"branch": 2, "at": "q = (0, 0, 1/5)", "equivalent_wavevectors": 2, "frequency_cm-1": 33, "speed_km_per_s": 4.2, "lifetime_ps": 22, "percent_of_heat": 2.9}, {"branch": 3, "at": "q = (0, 0, 1/5)", "equivalent_wavevectors": 2, "frequency_cm-1": 53, "speed_km_per_s": 6.5, "lifetime_ps": 9.2, "percent_of_heat": 2.9}], "heat_capacity_weighted_anharmonic_linewidth_percent_of_frequency": 2.8, "cubic_forces_at_classical_thermal_displacements_percent_of_harmonic": 14, "four_phonon_percent_of_heat_carrying_phonons_scattering": 11, "tunnelling_percent_of_conductivity": 12}, "structure": {"cell": {"a": 6.152, "b": 5.986, "c": 8.987}, "sites": [["Sr", "4c", 0.0143, 0.25, 0.3521], ["Mn", "4a", 0, 0, 0], ["B", "4c", 0.1936, 0.25, 0.7427], ["O", "4c", 0.1259, 0.25, 0.0889], ["O", "4c", 0.2323, 0.25, 0.5915], ["O", "8d", 0.1725, 0.0478, 0.8168]], "relaxed_in": "r²SCAN+U (U = 1.7 eV on Mn)", "starting_structure": "a calculated one from the Open Quantum Materials Database"}, "ground_state": {"method": "r²SCAN+U", "program": "dft", "energy_above_hull_meV_per_atom": 0, "magnetic_order": "ferromagnetic", "kind_of_order_is_decided_in_this_method": false}, "notes_on_the_results": {"notes": ["The conductivity would be 12% higher without four-phonon scattering, and unchanged in the relaxation-time approximation.", "Our own correction for the longest sound waves, which phono3py's mesh samples poorly, gives 16% of the conductivity.", "The grains' walls are taken to scatter every phonon. The conductivity in grains includes 0.39 W/(m K) of tunnelling, which was calculated again with the walls' scattering added to the modes' widths. The values by axis within one grain include tunnelling.", "Tunnelling isn't calculated again for the mean values without four-phonon scattering and with one isotope of each element, but is held at 0.39 W/(m K).", "By the fitted force constants, the lowest optical mode at Γ is 74 cm⁻¹, with 63% of its kinetic energy on Sr, 26% on Mn and 11% on O; and the lowest mode of the waves that double the cell, at q = (0, 0, 1/2), is 58 cm⁻¹, moving the atoms mostly along a, with 47% of its kinetic energy on Sr, 27% on O (15% on O3) and 22% on Mn. A mode can be low because its atoms are heavy, so these shares needn't show which atom is held most loosely.", "A separate calculation of its harmonic spectrum, by frozen waves, found no imaginary mode at its own wavevectors.", "The remaining notes are on the crystal's structure and ground state.", "The magnetic order is undecided, since the lowest states are too close to rank with confidence.", "The gap depends on the order: in r²SCAN+U and on the same k-points, another state, with opposed spins and no net moment, has a gap that is 0.18 eV wider."]}, "run_times": {"this_property": ["Drawing of randomly displaced supercells: 3 s on 4 vCPUs (AMD EPYC).", "r²SCAN+U single point, 54 runs (spin-polarised): from 16 s (84 atoms, 4 k-points) to 76 s (140 atoms, 6 k-points) on 16 vCPUs (AMD EPYC), summing to 33 min.", "PBEsol+U single point, 2 runs (28 atoms, 36 k-points, spin-polarised): 17 to 32 s each on 4 vCPUs (AMD EPYC).", "PBEsol+U single point (28 atoms, 120 k-points, spin-polarised): 16 s on 16 vCPUs (AMD EPYC).", "PBEsol+U search for the lowest filling of the orbitals (28 atoms, 8 k-points, spin-polarised, light settings): 10 s on 4 vCPUs (AMD EPYC).", "PBEsol+U relaxation (28 atoms, 36 k-points, spin-polarised, 6 steps): 15 s on 16 vCPUs (AMD EPYC).", "PBEsol+U single point with band energies, 3 runs (28 atoms, 120 k-points, spin-polarised): from 17 s (bands at 7 k-points) to 32 s (bands at 67 k-points) on 16 vCPUs (AMD EPYC), summing to 71 s.", "PBEsol+U DFPT permittivity and Born charges with their ground state (28 atoms, 75 k-points, further k-points of its own for the field's response, spin-polarised): 71 s on 16 vCPUs (AMD EPYC).", "phono3py and FourPhonon, phonon Boltzmann transport with three-phonon scattering and randomly sampled four-phonon processes, after a fit of force constants to given forces (28 atoms, 175 three-phonon q-points): 6.9 min on 16 vCPUs (AMD EPYC).", "Together these used 12 vCPU-hours."]}}